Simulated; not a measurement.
{"formula": "DyCoC", "space_group": "P4_2/mmc", "property": "surface energy and work function", "of": {"face": "(0 0 1)", "terminations": ["CoC, with Dy at 1.73 Å beneath it as cut", "Dy, with CoC at 1.73 Å beneath it as cut"]}, "method": {"name": "r²SCAN on a slab", "program": "our DFT code", "known_error": "In our r²SCAN tests on four faces of Fe and Ni, work functions were 0.25 to 1.0 eV too low, and Fe's mean surface energy matched measurement; other magnets' are untested."}, "notes": ["The slab was started in the crystal's magnetic order, and no other was tried at the face.", "The surface stress is rough: in our test on one face of a metal, it went from 0.8 to 1.9 N/m with the mesh and the thickness.", "The moments are sizes, for each element's outermost atoms, however deep those lie. Each is within a sphere whose radius is about 0.4 of its atom's shortest bond, so a change in that bond at the face changes the value by that alone.", "The cut breaks 30.4 Dy–Co (3.09 Å), 15.2 Dy–C (2.50 Å) and 7.6 Dy–Dy (3.46 Å) bonds per nm², for the two new faces together.", "The slab's two sides differ, so its energy and stress are their means, and any pair of numbers is in the order of the terminations.", "The slab is bare and stoichiometric. A learned potential (PET-OMat) chose its cut and starting positions, from which r²SCAN relaxed it, with its middle held. A reconstruction may have been missed, and no other thickness was tried.", "The remaining notes are on the crystal's structure and ground state.", "Dy is calculated as trivalent, with its 4f electrons held in the core, so their moment and levels are left out. Its PAW file is pslibrary's, regenerated with an added f projector that was set by agreement with VASP.", "r²SCAN can give a metal moments that are too large, or that the real one lacks, and can choose the wrong order."], "structure": {"cell": {"a": 3.626, "c": 6.91}, "sites": [["Dy", "2e", 0, 0, 0.25], ["Co", "2b", 0.5, 0.5, 0], ["C", "2c", 0, 0.5, 0]], "relaxed_in": "r²SCAN", "starting_structure": "a calculated one from the Materials Project", "slab": {"atoms": 48, "thickness_A": 13.8, "surface_cell": {"a": 7.25, "b": 7.25, "gamma": 90.0}}}, "values": {"mean_surface_energy_J_per_m2": 2.26, "work_function_eV": [5.25, 3.31], "mean_tensile_surface_stress_averaged_over_directions_N_per_m": 0.7, "outer_atoms_move_out_from_slab_middle_A": [{"Co": -0.11, "C": -0.1}, {"Dy": -0.12}], "moment_within_spheres_of_topmost_atoms_μB": [{"Co": 1.54}, {"Co": 1.08}], "their_moment_within_spheres_in_the_crystal_μB": [{"Co": 1.33}, {"Co": 1.33}]}, "ground_state": {"method": "r²SCAN", "program": "our DFT code", "energy_above_hull_meV_per_atom": 0, "magnetic_order_without_4f_moments": "antiferromagnetic"}, "notes_on_the_results": {"notes": ["Another cut of this face gives 2.18 J/m²."]}, "run_times": {"this_property": ["The learned potential PET-OMat, first guess at the structure, which DFT may not use (24 atoms): 9 s on 4 vCPUs (AMD EPYC).", "The learned potential PET-OMat, screening and relaxations of candidate slabs, 4 runs: from 61 s (at most 96 atoms, 1 face) to 4.9 min (at most 96 atoms, 7 faces) on 16 vCPUs, summing to 10 min.", "Our DFT code, r²SCAN relaxation in a fixed cell, 5 runs (spin-polarised, cell with vacuum): from 2.9 min (48 atoms, 25 k-points, 6 steps) to 14 min (96 atoms, 15 k-points, 9 steps) on 16 vCPUs (Intel Xeon), summing to 31 min.", "Our DFT code, r²SCAN single point, 9 runs (spin-polarised): from 2.5 min (24 atoms, 704 k-points) to 22 min (96 atoms, 35 k-points, cell with vacuum) on 16 vCPUs, summing to 81 min.", "Together these used 33 vCPU-hours.", "These runs were for 5 cuts of its faces together."]}}